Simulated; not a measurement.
{"formula": "CuTe2I", "space_group": "P2_1/c", "property": "surface energy and band edges", "of": {"face": "(1 0 0)", "termination": "I, with Cu at 0.76 Å beneath it as cut"}, "method": {"name": "r²SCAN+rVV10 on a slab, with HSE06 for the band edges that are marked so", "program": "dft", "known_error": "In our tests on ten faces, ionisation energies were on average 0.4 eV off in HSE06 and 0.8 in r²SCAN, and up to 1.1 and 1.7 too low (MgO), and seven faces' affinities 0.3 and 0.4 eV off on average, and up to 0.9 and 1.2; the surface energy is untested."}, "notes": ["Layers, chains or molecules can stay where the learned potential left them, with forces under the limit, so the outer atoms' moves are unsure.", "The cut breaks 6.2 Cu–I (2.64 Å) bonds per nm², for the two new faces together.", "The slab is bare and stoichiometric. A learned potential (PET-OMat) chose its cut and starting positions, from which r²SCAN+rVV10 relaxed it, with its middle held. A reconstruction may have been missed.", "The values leave out spin–orbit coupling.", "The remaining notes are on the crystal's structure and ground state.", "r²SCAN+rVV10 puts Cu's and Ag's filled d levels too high, so such a compound's gap is typically 0.6 to 1.1 eV too narrow, and can close."], "caution": "The crystal's structure or ground state is in some doubt; see the notes after the results.", "structure": {"cell": {"a": 8.658, "b": 5.013, "c": 12.852, "beta": 115.95}, "sites": [["Cu", "4e", 0.1909, 0.1422, 0.2507], ["Te", "4e", 0.2819, 0.0076, 0.646], ["Te", "4e", 0.42, 0.7063, 0.854], ["I", "4e", 0.0936, 0.1054, 0.8896]], "relaxed_in": "r²SCAN+rVV10", "starting_structure": "a measured one from the Crystallography Open Database", "slab": {"atoms": 48, "thickness_A": 23.4, "surface_cell": {"a": 5.01, "b": 12.85, "gamma": 90.0}}}, "values": {"surface_energy_J_per_m2": 0.33, "ionisation_energy_eV": 5.82, "electron_affinity_eV": 4.94, "ionisation_energy_hse06_eV": 6.28, "electron_affinity_hse06_eV": 4.82, "gap_at_face_eV": 0.88, "tensile_surface_stress_averaged_over_directions_N_per_m": 0.5, "outer_atoms_move_out_from_slab_middle_A": {"I": 0.09}}, "ground_state": {"method": "r²SCAN+rVV10", "program": "dft", "energy_above_hull_meV_per_atom": 0, "magnetic_order": "none"}, "notes_on_the_results": {"notes": ["The remaining notes are on the crystal's structure and ground state.", "Learned potentials relaxed some other structures of this formula and put them higher, and DFT didn't calculate them, so one may still be lower."]}, "run_times": {"this_property": ["The learned potential PET-OMat, first guess at the structure, which DFT may not use (16 atoms): 15 s on 4 vCPUs (Intel Xeon).", "The learned potential PET-OMat, screening and relaxations of candidate slabs, 3 runs (at most 128 atoms): from 32 s (1 face) to 8.5 min (14 faces) on 16 vCPUs, summing to 10 min.", "r²SCAN+rVV10 relaxation in a fixed cell, 6 runs (cell with vacuum): from 33 s (32 atoms, 15 k-points, 2 steps) to 1.8 min (48 atoms, 10 k-points, 2 steps) on 16 vCPUs, summing to 6.3 min.", "r²SCAN+rVV10 single point, 10 runs: from 16 s (16 atoms, 90 k-points) to 54 s (48 atoms, 18 k-points, cell with vacuum) on 16 vCPUs, summing to 5.1 min.", "r²SCAN+rVV10 single point, 2 runs (cell with vacuum): 34 s (16 atoms, 8 k-points) and 79 s (32 atoms, 4 k-points) on 4 vCPUs (Intel Xeon).", "r²SCAN+rVV10 single point with band energies, 4 runs: from 11 s (16 atoms, 50 k-points, bands at 1 k-point) to 2.1 min (48 atoms, 12 k-points, bands at 18 k-points, cell with vacuum) on 16 vCPUs, summing to 5.2 min.", "r²SCAN+rVV10 single point with band energies (16 atoms, 36 k-points, bands at 1 k-point): 44 s on 4 vCPUs (Intel Xeon).", "HSE06 single point with band energies (16 atoms, 36 k-points, bands at 7 k-points): 51 s on 32 vCPUs (AMD EPYC).", "HSE06 single point, 3 runs (cell with vacuum): from 61 s (16 atoms, 8 k-points) to 3.3 min (32 atoms, 4 k-points) on 16 vCPUs (Intel Xeon), summing to 7.1 min.", "Together these used 9.8 vCPU-hours.", "These runs were for 3 cuts of its faces together."]}}